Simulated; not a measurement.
{"formula": "NaAmO2(CO3)", "space_group": "P6_3/mmc", "property": "refractive index and optical absorption", "method": {"name": "r²SCAN by independent particles, moved to HSE06's gap, without excitons, local fields, phonons or spin–orbit coupling", "program": "dft", "known_error": "We have no test on magnets, and in our tests on 54 other crystals with direct gaps over 1.2 eV, it missed the refractive index measured below the gap by 3% on average."}, "notes": ["Spin–orbit coupling, which is left out, splits a partly filled f shell, and may change the gap and this spectrum markedly.", "The onsets share the error of HSE06's gap. We have no test on such magnets, and in our tests on four magnetic dioxides of actinides HSE06 missed the measured gap by 0.3 eV on average.", "The remaining notes are on the crystal's structure and ground state.", "Nearly all the compounds of Am from which the hull is built are copies of like elements' compounds, so a missing competing phase is likelier than usual.", "A partly filled 5f shell has several states in r²SCAN, and a calculation can end in one that is up to 0.1 eV per atom above the lowest, with another gap and another ranking of the magnetic orders. In our tests against measurement, r²SCAN bound trivalent americium too weakly, by about 0.8 eV for each Am atom, and tetravalent by 0.4. So it can make americium divalent where it really isn't.", "r²SCAN puts the filled 5f levels of americium too high and the empty ones too low, so the real gap may be much wider than r²SCAN's, as it was by 1.5 to 2 eV in our tests of three dioxides.", "The ground state's two gaps alone don't show whether spin–orbit coupling has inverted the bands.", "r²SCAN can choose the wrong magnetic order, or give one to a crystal that really has none."], "caution": "Some of these results are doubtful; see the notes after them.", "structure": {"cell": {"a": 5.078, "c": 9.183}, "sites": [["Na", "2a", 0, 0, 0], ["Am", "2c", "1/3", "2/3", 0.25], ["C", "2d", "1/3", "2/3", 0.75], ["O", "4f", "1/3", "2/3", 0.0545], ["O", "6h", 0.8128, 0.6256, 0.25]], "relaxed_in": "r²SCAN", "starting_structure": "a guess, made by putting other elements into a known structure and scaling its cell"}, "values": {"refractive_index_at_long_wavelengths": 1.83, "electronic_permittivity": 3.36, "refractive_index_at_589_nm": 1.94, "refractive_index_at_589_nm_by_polarisation": {"across c": 1.9, "along c": 2.01}, "birefringence_at_long_wavelengths": 0.216, "birefringence_at_589_nm": 0.158, "abbe_number": null, "onset_of_direct_absorption_at_1_per_μm_eV": 2.55, "onset_above_band_gap_eV": 0.32, "onset_of_direct_absorption_at_10_per_μm_eV": 2.63, "direct_absorption_at_589_nm_per_μm": 0, "efficiency_of_an_ideal_solar_cell_0.5_μm_thick_by_direct_absorption_percent": 9.9}, "ground_state": {"method": "r²SCAN", "program": "dft", "energy_above_hull_meV_per_atom": 79, "magnetic_order": "ferromagnetic", "kind_of_order_is_decided_in_this_method": false}, "notes_on_the_results": {"notes": ["Every transition is moved up by 2.14 eV, which makes the least direct gap 2.45 eV, as in HSE06. The band gap in HSE06 is 2.23 eV, and without phonons nothing is absorbed between the two.", "The transition across r²SCAN's least direct gap, at Γ, is forbidden or nearly so: its Kane energy 2|p|²/m is under 0.01 eV. No transition at that point up to 3.0 eV higher has a mean Kane energy of 1 eV.", "Some polarisation reaches 1 per μm at 2.46 eV, and at 2.61 eV all of them do, a spread of 0.15 eV. By axis, it is first reached at 2.54 eV across c and 2.61 eV along c. In between, the strongest absorption falls back to 1.2 per μm, at 2.53 eV.", "Up to 9 eV, the mean ε₂, smoothed by 0.1 eV, has peaks of 2.1 at 2.8 eV, 1.4 at 6.2 eV, 2.9 at 7.1 eV and 1.9 at 7.9 eV.", "The mean index rises by 0.3495 from 656 to 486 nm, for an Abbe number of 2.7, which doesn't count, since the crystal absorbs at or near those wavelengths.", "Sunlight (AM1.5G) offers 10.1 mA/cm² above the band gap of 2.23 eV, of which a film 500 nm thick on a mirror, with no reflection at its front, absorbs 5.6 by direct transitions. With only the radiative loss of a perfect absorber with that gap, a film's efficiency would be 9.9%. That is as uncertain as the absorption near the edge.", "The shift exceeds the gap that it corrects, so the strength of the absorption near the edge is uncertain. Where that absorption is strong, the index is uncertain too, even at long wavelengths. In a magnet one shift for all transitions is crude, and those within an ion's own shell, which colour many such crystals, are missing. Its magnetic order, with its orbitals, has less symmetry than the given structure, and so adds to any difference between polarisations. Domains, or warmth, would average that part out. Local fields, which are strong in a molecule or a molecular ion, would lower the index most along its bonds, and can halve the birefringence, though they hardly changed a carbonate's. With Am, spin–orbit coupling could lower the edge by anything from almost nothing to about 1.2 eV, and no value from this spectrum is corrected for that. If p, d or f levels of Am form a band edge, spin–orbit coupling mixes them, which can brighten a weak or forbidden transition, though not one that parity forbids, and can shrink the spread between polarisations. r²SCAN misplaces the f levels of Am, so the transitions from or to them are unreliable.", "The order of its spins splits polarisations that the given structure makes alike, so the spread of the onsets is unsure, and the birefringence may owe something to that order.", "The remaining notes are on the crystal's structure and ground state.", "Another structure of this formula, one built by analogy with a form of NaNpCO₅, in space group Pmn2_1, lies 11 meV per atom below the crystal.", "The ground state's moments on americium are the spins alone, without the orbital moments that spin–orbit coupling brings. The real moments on americium, and their order, may be quite different, or they may vanish.", "The magnetic order is undecided, since the lowest states are too close to rank with confidence.", "A distortion to a lower symmetry strains the crystal by up to 1.0% and shifts atoms by up to 0.02 Å, which is averaged out in the structure that is given."]}, "run_times": {"this_property": ["HSE06 single point with band energies (16 atoms, 32 k-points, bands at 1 k-point, spin-polarised): 93 s on 16 vCPUs (Intel Xeon).", "PBEsol+U single point, 2 runs (16 atoms, 18 k-points, spin-polarised): 19 to 56 s each on 4 vCPUs (Intel Xeon).", "PBEsol+U search for the lowest filling of the orbitals (16 atoms, 18 k-points, spin-polarised, light settings): 3.3 min on 4 vCPUs (Intel Xeon).", "HSE06 single point, with its SCF unconverged, 2 runs (16 atoms, 32 k-points, spin-polarised): 61 s to 2.3 min each on 16 vCPUs (Intel Xeon).", "r²SCAN single point with independent-particle optics, 2 runs (16 atoms, 500 k-points, spin-polarised): 90 s (1 k-point for the optics, 43 empty bands) and 14 min (70 empty bands, k·p interpolation between the k-points) on 16 vCPUs (Intel Xeon).", "Together these used 5.7 vCPU-hours."]}}